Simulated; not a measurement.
{"formula": "BaPd2Bi2", "space_group": "P4/nmm", "property": "band gap", "method": {"name": "HSE06, without phonons or spin–orbit coupling", "program": "dft", "known_error": "In our tests HSE06 closed several narrow gaps, of up to 0.3 eV, and an optical one of 0.75 eV. A zero can also be false where the real crystal has a lower symmetry."}, "values": {"band_gap_eV": 0.0, "band_gap_with_spin_orbit_eV": null}, "structure": {"origin_choice": 2, "cell": {"a": 4.89, "c": 10.898}, "sites": [["Ba", "2c", 0.25, 0.25, 0.2411], ["Pd", "2a", 0.75, 0.25, 0], ["Pd", "2c", 0.25, 0.25, 0.6254], ["Bi", "2b", 0.75, 0.25, 0.5], ["Bi", "2c", 0.25, 0.25, 0.8781]], "relaxed_in": "r²SCAN+rVV10", "starting_structure": "a guess, made by putting other elements into another crystal's structure, and relaxing or resizing it with learned potentials"}, "ground_state": {"method": "r²SCAN+rVV10", "program": "dft", "energy_above_hull_meV_per_atom": 0, "band_gap_eV": 0.0, "band_gap_with_spin_orbit_eV": 0.0, "magnetic_order": "none"}, "notes_on_the_results": {"notes": ["HSE06 with spin–orbit coupling wasn't run, since so plain a metal would have no gap with it either."]}, "run_times": {"this_property": ["HSE06 single point with band energies (10 atoms, 64 k-points, bands at 5 k-points): 28 s on 16 vCPUs (AMD EPYC)."]}}